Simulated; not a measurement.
{"formula": "C13H16F3NO", "space_group": "P-1", "property": "effective masses", "method": {"name": "r²SCAN+rVV10 without spin–orbit coupling or phonons, as the bare bands' conductivity masses, averaged over each edge's carriers at 300 K", "program": "The DFT code and BoltzTraP2 26.3.1"}, "notes": ["A carrier's mass is the harmonic mean over directions.", "The distance to the next band is the least at one k-point, among the states within 0.1 eV of the edge.", "A density-of-states mass gives the effective density of states at 300 K, and can lie under the conductivity mass where a band isn't parabolic.", "Values are capped at 50 mₑ. A heavier mass is only rough, and the interpolation's noise can make it far too light.", "Coordinates of k are in the reciprocal axes of the conventional cell.", "The remaining notes are on the crystal's structure and ground state.", "In a crystal of molecules, the gap in r²SCAN+rVV10 was typically 35 to 45% narrower than by G₀W₀ in our tests."], "structure": {"cell": {"a": 4.705, "b": 11.365, "c": 12.528, "alpha": 101.86, "beta": 99.71, "gamma": 102.66}, "sites": [["C", "2i", 0.0865, 0.3963, 0.1921], ["C", "2i", 0.1046, 0.6892, 0.5303], ["C", "2i", 0.1334, 0.8574, 0.424], ["C", "2i", 0.1673, 0.3199, 0.0949], ["C", "2i", 0.1704, 0.0287, 0.3221], ["C", "2i", 0.1919, 0.1991, 0.0941], ["C", "2i", 0.1896, 0.7315, 0.4296], ["C", "2i", 0.2367, 0.3727, 0.0087], ["C", "2i", 0.2391, 0.905, 0.3286], ["C", "2i", 0.2895, 0.134, 0.0067], ["C", "2i", 0.2879, 0.0803, 0.2317], ["C", "2i", 0.3368, 0.3077, 0.9226], ["C", "2i", 0.3646, 0.1884, 0.9222], ["H", "2i", 0.0688, 0.9792, 0.6894], ["H", "2i", 0.0821, 0.8556, 0.7997], ["H", "2i", 0.1063, 0.1498, 0.5847], ["H", "2i", 0.1358, 0.327, 0.4746], ["H", "2i", 0.0657, 0.6618, 0.3523], ["H", "2i", 0.1632, 0.6027, 0.5367], ["H", "2i", 0.2188, 0.7595, 0.6082], ["H", "2i", 0.1338, 0.8356, 0.2491], ["H", "2i", 0.2445, 0.9263, 0.5037], ["H", "2i", 0.2165, 0.4659, 0.0099], ["H", "2i", 0.2791, 0.0988, 0.4013], ["H", "2i", 0.3047, 0.0402, 0.0053], ["H", "2i", 0.3914, 0.35, 0.8561], ["H", "2i", 0.4406, 0.1355, 0.8557], ["H", "2i", 0.4265, 0.737, 0.4321], ["H", "2i", 0.4801, 0.9161, 0.3393], ["O", "2i", 0.4733, 0.9319, 0.7906], ["N", "2i", 0.1192, 0.144, 0.1804], ["F", "2i", 0.0535, 0.5064, 0.1746], ["F", "2i", 0.1719, 0.6611, 0.7859], ["F", "2i", 0.2982, 0.4234, 0.2873]], "relaxed_in": "r²SCAN+rVV10", "starting_structure": "a measured one from the Crystallography Open Database"}, "values": {"electron_mass_mₑ": 6.8, "electron_masses_by_direction_mₑ": {"at 13° from the normal to the bc plane": 3.3, "at 2° from b": 7.4, "normal to the ab plane": "over 50"}, "electron_density_of_states_mass_mₑ": 5.0, "effective_density_of_conduction_states_at_300_K_per_cm3": 2.8e+20, "conduction_bottom_at": "zone-boundary point k = (0, 0.5, −0.5)", "distance_to_the_next_conduction_band_eV": 0.09, "hole_mass_mₑ": 26, "hole_masses_by_direction_mₑ": {"at 5° from a": 12, "at 8° from b": 34, "normal to the ab plane": "over 50"}, "hole_density_of_states_mass_mₑ": 11, "effective_density_of_valence_states_at_300_K_per_cm3": 9.6e+20, "valence_top_at": "zone-boundary point k = (0, 0.5, 0)", "distance_to_the_next_valence_band_eV": 0.0}, "ground_state": {"method": "r²SCAN+rVV10", "program": "dft", "energy_above_hull_meV_per_atom": 184, "magnetic_order": "none"}, "notes_on_the_results": {"notes": ["The conduction band comes within 0.02 eV of its bottom at the zone-boundary point k = (0, 0.5, 0) too.", "Electrons, whose edge lies at the zone-boundary point k = (0, 0.5, −0.5): 3.28 mₑ at 13° from the normal to the bc plane, 7.40 at 2° from b and 530 normal to the ab plane, with a harmonic mean of 6.79. Their band comes within 0.02 eV of that edge at the zone-boundary point k = (0, 0.5, 0), where the gap counts as direct. Their density-of-states mass, with all bands and valleys, is 4.97 mₑ. At the edge's own wavevector, the next band lies 0.18 eV higher. Among the states within 0.1 eV of the edge, that vertical distance falls to about 0.09 eV.", "Holes, whose edge lies at the zone-boundary point k = (0, 0.5, 0): 12.1 mₑ at 5° from a, 33.9 at 8° from b and 370 normal to the ab plane, with a harmonic mean of 26.1. Their density-of-states mass, with all bands and valleys, is 11.4 mₑ. At the edge's own wavevector, the next band lies 0.04 eV lower. Among the states within 0.1 eV of the edge, that vertical distance falls to zero.", "The remaining notes are on the crystal's structure and ground state.", "Its volume ends 6% smaller than in the measured structure from which it began. The calculation leaves out thermal and zero-point expansion."], "on_the_method": {"known_error": "We have no test on crystals of molecules or on bands as narrow as its electrons' and holes', whose masses depend strongly on the functional, and whose real carriers often hop as small polarons."}}, "run_times": {"this_property": ["r²SCAN+rVV10 single point with band energies, 4 runs (68 atoms, 16 k-points): from 20 s (bands at 52 k-points) to 61 s (bands at 320 k-points) on 16 vCPUs (AMD EPYC), summing to 2.7 min.", "BoltzTraP2, band interpolation and Boltzmann transport (68 atoms, 8 bands, 198 irreducible k-points): 3 s on 4 vCPUs (Intel Xeon).", "Together these used 44 vCPU-minutes."]}}